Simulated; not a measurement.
{"formula": "Cs2Ag2VTe4", "space_group": "C222", "property": "relaxed structure and formation energy", "method": {"name": "r²SCAN+rVV10", "program": "dft"}, "notes": ["A learned potential took the relaxation's first steps, and DFT finished it. No distortion of lower symmetry was looked for, except any that an order of spins or orbitals brings, so the crystal may be unstable against one.", "The values with spin–orbit coupling rest on a further run, with no atom moved and the spins started along c. All the others leave it out.", "The hull is built from a list of measured and predicted phases of these elements, in the same method. Most of those were relaxed by a learned potential and then loosely by DFT, which in a few left the potential's cell as it was.", "In our tests the cohesive energies of 22 transition metals missed by 0.4 eV per atom on average, and a compound carries its elements' errors in proportion.", "The states at the Fermi level are averaged over about 0.1 eV.", "A label such as Ag1 counts that element's sites, in the structure's order.", "The formation energy is relative to bcc Cs, fcc Ag, bcc V and trigonal Te.", "Our list of phases has no other structure of this formula, so none was compared.", "r²SCAN+rVV10 can give a metal moments that are too large, or that the real one lacks, and can choose the wrong order."], "caution": "Some of these results are doubtful; see the notes after them.", "values": {"formation_energy_eV_per_atom": -0.687, "energy_above_hull_meV_per_atom": 10, "cohesive_energy_eV_per_atom": 3.23, "band_gap_eV": 0.0, "states_at_fermi_level_per_eV_per_atom": 0.23, "unenhanced_sommerfeld_coefficient_mJ_per_K2_per_mol_of_atoms": 0.54, "density_g_per_cm3": 5.49, "volume_Å3_per_atom": 35.03, "magnetic_order": "ferromagnetic", "kind_of_order_is_decided_in_this_method": false, "net_moment_μB_per_formula_unit": 1.0, "formation_energy_with_spin_orbit_eV_per_atom": -0.683, "band_gap_with_spin_orbit_eV": 0.0, "states_at_fermi_level_with_spin_orbit_per_eV_per_atom": 0.23, "dimensions_of_bonding": 3, "is_polar": false, "nearest_neighbours_Å": {"V–Te": 2.6, "Ag–Te": 2.78, "Cs–Te": 3.81}, "neighbours": {"Cs": "8 Te at 3.81 to 4.05 Å [CsTe₈ cube]", "Ag1": "4 Te at 2.78 Å and 2 V at 3.28 Å [AgTe₄ tetrahedron, angles 100 to 116°]", "Ag2": "4 Te at 2.79 Å and 2 V at 3.26 Å [AgTe₄ tetrahedron, angles 100 to 115°]", "V": "4 Te at 2.60 Å and 4 Ag (2 at 3.26 and 2 at 3.28 Å) [VTe₄ tetrahedron]", "Te": "1 V at 2.60 Å, 2 Ag at 2.78 and 2.79 Å and 4 Cs at 3.81 to 4.05 Å"}, "lowest_mixture_of_other_formulas": [{"formula": "CsAgTe", "space_group": "P6_3/mmc", "share_of_atoms": 0.667, "formation_energy_eV_per_atom": -0.773, "structure_is_from": "OQMD"}, {"formula": "VTe2", "space_group": "Pa-3", "share_of_atoms": 0.333, "formation_energy_eV_per_atom": -0.547, "structure_is_by_analogy": true}], "energy_above_that_mixture_meV_per_atom": 10}, "structure": {"cell": {"a": 6.562, "b": 14.724, "c": 6.525}, "sites": [["Cs", "4k", 0.25, 0.25, 0.2687], ["Ag", "2a", 0, 0, 0], ["Ag", "2c", 0.5, 0, 0.5], ["V", "2b", 0, 0.5, 0], ["Te", "8l", 0.2283, 0.396, 0.7738]], "relaxed_in": "r²SCAN+rVV10", "before_relaxation": {"source": "a calculated one, made by putting other elements into a structure from the Materials Project or the Crystallography Open Database and relaxing it with the learned potential PET-OMat", "space_group": "C222", "cell": {"a": 6.565, "b": 15.316, "c": 6.558}, "sites": [["Cs", "4k", 0.25, 0.25, 0.2629], ["Ag", "2a", 0, 0, 0], ["Ag", "2c", 0.5, 0, 0.5], ["V", "2b", 0, 0.5, 0], ["Te", "8l", 0.2259, 0.3978, 0.7754]]}}, "notes_on_the_results": {"notes": ["Through its 4 Te, each Ag shares edges with 2 V, and corners with 4 Ag (Ag–Te–Ag 113°). Through its 4 Te, V shares edges with 4 Ag. That count leaves out Cs.", "The magnetic order is undecided, since the lowest states are too close to rank with confidence.", "It has no gap, as the valence and conduction bands overlap, by at least 0.36 eV.", "With spin–orbit coupling it has no gap, as the valence and conduction bands, of both spins together, overlap by at least 0.44 eV. Without it there is none, as they overlap by at least 0.36 eV. The two overlaps come from different k-points, so a change in them needn't all be the coupling's."], "on_the_method": {"known_error": "On compounds with a large volume per atom in our tests, it missed measured formation enthalpies by 0.06 eV per atom and volumes by 1.7% on average. Its competing phases and elements may have used any of our builds. Put on one zero, their energies agreed within 0.13 meV per atom in nine of ten, but about one magnetic run in fifty ended in another state."}}, "run_times": {"relaxation_and_ground_state": ["r²SCAN+rVV10 single point, 2 runs (9 atoms): 20 s (144 k-points, light settings) and 46 s (36 k-points, spin-polarised) on 4 vCPUs (Intel Xeon).", "r²SCAN+rVV10 single point, 10 runs (spin-polarised, light settings): from 15 s (9 atoms, 144 k-points) to 3.9 min (36 atoms, 72 k-points) on 16 vCPUs (Intel Xeon), summing to 9.2 min.", "r²SCAN+rVV10 relaxation, 3 runs (spin-polarised): from 49 s (9 atoms, 288 k-points, 3 steps) to 82 s (18 atoms, 144 k-points, 3 steps) on 16 vCPUs (Intel Xeon), summing to 3.2 min.", "r²SCAN+rVV10 single point with band energies, 4 runs (9 atoms, 288 k-points, spin-polarised): from 21 s (bands at 29 k-points) to 68 s (bands at 147 k-points) on 16 vCPUs, summing to 2.7 min.", "r²SCAN+rVV10 single point with density of states (9 atoms, 90 k-points, 720-point k-mesh for the density of states, spin-polarised): 28 s on 16 vCPUs (Intel Xeon).", "r²SCAN+rVV10+SOC single point with density of states (9 atoms, 90 k-points, 720-point k-mesh for the density of states): 2.0 min on 16 vCPUs (Intel Xeon).", "r²SCAN+rVV10+SOC single point with band energies (9 atoms, 90 k-points, bands at 15 k-points): 50 s on 16 vCPUs (Intel Xeon).", "Together these used 5.0 vCPU-hours."]}}